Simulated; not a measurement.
{"formula": "K2Sc2TeS6", "space_group": "C2/m", "property": "spin–orbit splittings at the band edges", "method": {"name": "r²SCAN with spin–orbit coupling", "program": "dft", "known_error": "In our tests on 11 semiconductors with no atom heavier than tellurium, r²SCAN's split-off energies were typically 5% under the measured ones (in Carrier and Wei, arXiv:cond-mat/0403409), while its gaps are usually too narrow, and its spin splittings have had only one test against measurement (Sakano et al., arXiv:1205.3005)."}, "notes": ["The bands, and so the gap, were made self-consistent with spin–orbit coupling, with no atom moved.", "The crystal has an inversion, which with time reversal keeps every level twofold, so no band's spins are split.", "Coordinates of k are in the reciprocal axes of the conventional cell.", "The remaining notes are on the crystal's structure and ground state.", "The gap in r²SCAN+rVV10 is typically 20 to 30% too narrow, by our tests.", "With spin–orbit coupling a gap in r²SCAN+rVV10 is usually too narrow, so it needn't be nearer the real one than the gap without."], "values": {"r²SCAN_gap_without_the_coupling_eV": 2.4, "r²SCAN_gap_with_the_coupling_eV": 2.27, "valence_top_at": "near k = (0, 0.42, 0)", "conduction_bottom_at": "near k = (0.15, 0.4, 0.21)", "valence_spin_splitting_meV": 0, "valence_spin_splitting_coefficient_α_eV_Å": 0, "conduction_spin_splitting_meV": 0, "conduction_spin_splitting_coefficient_α_eV_Å": 0}, "structure": {"cell": {"a": 6.566, "b": 11.389, "c": 7.712, "beta": 106.31}, "sites": [["K", "4g", 0, 0.1656, 0], ["Sc", "4h", 0, 0.3333, 0.5], ["Te", "2c", 0, 0, 0.5], ["S", "4i", 0.2758, 0, 0.306], ["S", "8j", 0.2329, 0.1692, 0.6928]], "relaxed_in": "r²SCAN+rVV10", "starting_structure": "a calculated one from the Alexandria database"}, "ground_state": {"method": "r²SCAN+rVV10", "program": "dft", "energy_above_hull_meV_per_atom": 6, "magnetic_order": "none"}, "notes_on_the_results": {"notes": ["Without the coupling, neither edge is a threefold level that lies clear of the other bands, so no split-off energy is given."]}, "run_times": {"this_property": ["r²SCAN single point, 2 runs (11 atoms): 9 s (40 k-points) and 19 s (180 k-points) on 4 vCPUs (Intel Xeon).", "r²SCAN single point with band energies, 2 runs (11 atoms, 40 k-points): 5 s (bands at 68 k-points) and 11 s (bands at 110 k-points) on 16 vCPUs (Intel Xeon).", "r²SCAN single point with band energies, 2 runs (11 atoms, 40 k-points): 8 s (bands at 8 k-points) and 19 s (bands at 63 k-points) on 4 vCPUs (Intel Xeon).", "r²SCAN+SOC single point with band energies (11 atoms, 40 k-points, with a search for the band edges over many further k-points): 23 s on 16 vCPUs (Intel Xeon).", "Together these used 14 vCPU-minutes."]}}